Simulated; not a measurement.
{"formula": "TlZnPdF6", "space_group": "Imma", "property": "band gap", "method": {"name": "HSE06, without phonons or spin–orbit coupling", "program": "dft", "known_error": "In our one test on a magnet of a 4d or 5d metal HSE06's gap was about 2 eV wider than the measured one, and in 44 magnetic insulators of 3d metals it missed by 0.7 eV on average."}, "notes": ["Spin–orbit coupling, which is left out, may narrow this gap.", "In our tests on 202 insulators with thallium, it took 0.15 eV off the gap in the median, and up to 1.0.", "HSE06's band edges were sought on its k-mesh, at points where the ground state's bands lie at or near their edges, and where its own levels pointed to a narrower gap. So a place that symmetry doesn't fix is usually taken from those bands, and is only rough.", "Excitations within a partly filled d shell can absorb light far below this gap.", "Coordinates of k are in the reciprocal axes of the conventional cell.", "The remaining notes are on the crystal's structure and ground state.", "r²SCAN can choose the wrong magnetic order, or give one to a crystal that really has none."], "values": {"band_gap_eV": 2.69, "gap_type": "direct", "valence_top_at": "near k = (0.37, 0.5, 0.49)", "conduction_bottom_at": "near k = (0.37, 0.5, 0.49)", "least_direct_gap_eV": 2.69, "band_gap_with_spin_orbit_eV": null, "sizes_of_the_largest_moments_within_atomic_spheres_μB": {"Pd": 0.6}}, "structure": {"cell": {"a": 7.154, "b": 7.859, "c": 10.248}, "sites": [["Tl", "4e", 0, 0.25, 0.5939], ["Zn", "4c", 0.25, 0.25, 0.25], ["Pd", "4a", 0, 0, 0], ["F", "4e", 0, 0.25, 0.3245], ["F", "4e", 0, 0.25, 0.9157], ["F", "16j", 0.2022, 0.0587, 0.1207]], "relaxed_in": "r²SCAN", "starting_structure": "a calculated one from the Alexandria database"}, "ground_state": {"method": "r²SCAN", "program": "dft", "energy_above_hull_meV_per_atom": 52, "band_gap_eV": 0.95, "band_gap_with_spin_orbit_eV": 0.94, "magnetic_order": "antiferromagnetic"}, "notes_on_the_results": {"notes": ["HSE06 with spin–orbit coupling isn't set up here for magnets. The change that the coupling makes in r²SCAN would leave a gap of 2.68 eV, but what it does to this partly filled shell there needn't hold in HSE06."]}, "run_times": {"this_property": ["HSE06 single point with band energies (18 atoms, 3×3×3 k-mesh, bands at 8 k-points, spin-polarised): 57 s on 16 vCPUs (Intel Xeon)."]}}